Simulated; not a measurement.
{"property": "capture of carriers at a defect's level", "host": "monoclinic HfO₂", "formula": "HfO2", "space_group": "P2_1/c", "defect": "C on a site of O next to an interstitial Cu", "symbol": "C_O–Cu_i", "level": "(+3/+2)", "lies_on": "site 2 of O's 2 kinds (3 Hf at a mean 2.08 Å in the crystal)", "method": "Every value is calculated by DFT, and not measured, in our plane-wave PAW DFT code. Each is under its method's name: the screened hybrid HSE06; DD-r²SCAN, which is r²SCAN with a share of 1/ε∞ = 0.22 of unscreened exact exchange; the middle-range hybrid HISS; or plain r²SCAN, whose gap is too narrow. The cell has 144 sites, on r²SCAN's lattice, with one mean-value k-point and smooth cutoffs centred on 510 eV (HSE06 and HISS) and 540 eV (DD-r²SCAN and r²SCAN). Each charge's start came from a search of many sites, shapes and spins in r²SCAN and HSE06, on an earlier build. HSE06 relaxed those starts. To find two states that a downhill path joins, one charge's structure is then given the other charge and relaxed. Each method relaxed both states at those spins, and followed each along the line through the minima, with closed shells kept unpolarised. Lower electronic states were searched for at both minima's structures, and not at the other points. The points take a looser SCF tolerance than the default, which moved a test's energy by under 0.2 meV. Where the carrier leaves its orbital on the defect, the difference of the two curves is extended as a straight line. Levels have Kumagai and Oba's correction (Phys. Rev. B 89, 195205), and count from that method's own band edges. The ions beyond the cell are added, as a second vibration that a point charge displaces, to the relaxation energies, Huang–Rhys factors, light, barriers and cross-sections. Cross-sections follow Alkauskas, Yan and Van de Walle (Phys. Rev. B 90, 075202), on each method's anharmonic curves. All take HSE06's electron–phonon coupling with the bands within 26 meV of the edge, uncorrected for the cell's charge, and a point charge's Sommerfeld factor at HSE06's harmonic mean mass. That analysis is by our own code. There is no spin–orbit coupling, dispersion term, vibrational entropy or narrowing of the gap by vibrations.", "lab_check": {"result": "This kind missed most of the marks that were set before it was compared with measurements. Only its levels passed. The figures are HSE06's, mostly for Si, Ge and GaN, and no gate oxide or silicon nitride was checked.", "levels": "Passed in HSE06 and DD-r²SCAN, and missed in the other two. 55 of 57 were found, and missed by 0.13 eV on average (10% of the gap), and by up to 0.67. DD-r²SCAN's missed by 0.13, HISS's by 0.18 and r²SCAN's by 0.28. Differences within a host missed by 0.14 eV, which is 90% of their mean size, though those over 0.2 eV had the right sign in 93% of pairs. The only three in oxides (Ga₂O₃ and ZnO) were all about 0.4 eV too shallow (34 to 71% of their depth). HSE06's gaps of GaN and AlN are 8% too narrow, and the other hybrids' 5 to 16% too wide. Oxides' gaps may be further off.", "relaxation_energies": "Missed. 20 were too large by 0.17 eV on average (53% of the measured mean), as an offset and not a factor, and the other hybrids' were larger still. In GaN about 0.07 eV of that comes from how the measured ones are defined. Changes within a host were good to 28%, and those over 0.1 eV had the right sign in 96% of pairs. Ten phonon energies were 37% too low, largely as they leave out the ions beyond the cell.", "light": "Missed. All 16 energies were too low, by 0.45 eV on average (17%; DD-r²SCAN's missed by 12% and HISS's by 11%) and by up to 1.3 in ZnO, though changes over 0.2 eV within a host all had the right sign. Ten widths in GaN were within 11% on average, but their order was unreliable.", "cross_sections": "Missed badly. 30 of 44 got a value. The 16 that release under three times their relaxation energy were off by a median factor of 10, and by up to 10⁵. The other 14 were off by a median factor of about 6,000, and by up to 10¹⁰ or more, nearly all too low, as were all 7 at attractive centres.", "barriers": "Missed. The cross-sections' own had a value for only 11, which missed by 0.02 eV on average, or as much as their size. Of the 16 classical barriers on the curves, 8 were under 0.1 eV, and the rest were 0.12 to 2.3 eV. So a high barrier or a small cross-section here doesn't show that the real capture is slow."}, "known_error": "A random sample, of 69 levels of 25 defects, was repeated in HSE06 in a cell about twice as large, at one k-point. In gaps over 2 eV the levels moved by 0.3% of the gap on average, the relaxation energies by 1.5% of their mean and the barriers by 5% of theirs. In narrower gaps those were 1.3%, 7% and 27%, the last mostly in a few cases. Cross-sections typically moved under twofold, but at worst by over 10⁵ (in Ge). By the later, fuller set of those repeats, about one in nine distances between the minima, and one in seven Huang–Rhys factors, moved by 10% or more. Searching 26 crossings in all coordinates changed their barriers by about 20% of their mean, and lowered 5 by over 0.1 eV. In a small cell, VASP's HSE06 repeated 172 sums of the two relaxation energies to 0.3% of their mean in the wider gaps, and to 0.5% in the narrower. In one more it ended in another electronic state, and was 55% higher. A barrier that rests on an extended curve is rough. Searching 61 defects again, with three times the random moves, found a lower state at 7 of their 183 stable charges (4%).", "definitions": "Q is the mass-weighted distance along the straight line from the higher charge's minimum (x = 0) to the lower's (x = 1). A charge's relaxation energy is its energy at the other's structure above its own minimum. Its phonon energy is from the cell's curvature along Q about that minimum, and its Huang–Rhys factor counts the phonons in its relaxation. A barrier on the curves is the least classical energy at which the two states meet, with the carrier at its band's edge. Tunnelling or a crossing off the line can make a real activation energy far lower, and a repulsive centre's field adds to it. Marcus's is (released − λ)²/4λ, for the mean relaxation energy λ, where the two are within twofold. A capture is inverted if it releases more than the final charge's relaxation energy. Light's energies are vertical ones, between the level and that band's edge. They're given where they lie in the gap and both charges keep the carrier on the defect, and don't show that it glows. A width is at half height, for a Gaussian. It takes one vibration along the line for all those in the cell, and so is narrower than they would give wherever soft and stiff ones both take part. A cross-section is for direct capture by many phonons alone, into one final structure, and is the coefficient over √(3kT/m), with the density-of-states mass. It leaves out capture through excited or hydrogen-like states, other vibrations, Auger capture and light, so a real one can be far larger. The carrier is taken to be in its band, though many oxides trap holes by themselves. A host's atom between the sites, with an empty site beside it, has sometimes just swung aside by about 1 Å, with its bonds whole. A small v is a vacancy.", "notes_with_values_in_HSE06_unless_they_name_another_method": ["In this host HSE06 traps a hole with no defect, about 0.11 eV from its band's edge. So a defect binds one only by as much as its level is deeper than that.", "Some of these results are doubtful; see the notes after them."], "band_gap_eV": {"HSE06": 5.72, "DD-r²SCAN": 6.58, "HISS": 6.58, "r²SCAN": 4.59}, "level_above_valence_band_eV": {"HSE06": 2.36, "DD-r²SCAN": 2.82, "HISS": 2.78, "r²SCAN": 1.77}, "distance_between_the_minima_u½Å": {"HSE06": 4.05, "DD-r²SCAN": 5.39, "HISS": 3.09, "r²SCAN": 4.96}, "longest_move_of_an_atom_Å": {"HSE06": 0.33, "DD-r²SCAN": 0.49, "HISS": 0.22, "r²SCAN": 0.42}, "part_of_each_relaxation_energy_from_ions_beyond_the_cell_eV": 0.28, "states": [{"charge": 3, "net_spin_μB": 0, "structure_in_HSE06": "One C lies 0.73 Å from a 3-fold site of O, with 1 O at 1.37 Å, 1 Cu at 1.99 Å and 2 Hf at 2.22 to 2.28 Å. Those two atoms are 1.99 Å apart.", "relaxation_energy_eV": {"HSE06": 1.08, "DD-r²SCAN": 1.02, "HISS": 1.14, "r²SCAN": 1.1}, "phonon_energy_meV": {"HSE06": 21, "DD-r²SCAN": 21, "HISS": 28, "r²SCAN": 20}, "Huang_Rhys_factor": {"HSE06": 41.0, "DD-r²SCAN": 39.0, "HISS": 34.0, "r²SCAN": 44.0}}, {"charge": 2, "net_spin_μB": 1, "structure_in_HSE06": "One C lies 0.90 Å from a 3-fold site of O, with 1 O at 1.44 Å, 1 Cu at 1.99 Å and 2 Hf at 2.22 to 2.23 Å. One Cu lies between the sites, with 1 C at 1.99 Å, 4 O at 2.04 to 2.54 Å and 3 Hf at 2.56 to 2.75 Å. Those two atoms are 1.99 Å apart.", "relaxation_energy_eV": {"HSE06": 1.09, "DD-r²SCAN": 1.14, "HISS": 1.14, "r²SCAN": 1.0}, "phonon_energy_meV": {"HSE06": 21, "DD-r²SCAN": 17, "HISS": 27, "r²SCAN": 17}, "Huang_Rhys_factor": {"HSE06": 42.0, "DD-r²SCAN": 52.0, "HISS": 35.0, "r²SCAN": 46.0}}], "electron_capture": {"reaction": "C_O–Cu_i(+3) + e⁻ → C_O–Cu_i(+2)", "centre": "attractive", "energy_released_eV": {"HSE06": 3.36, "DD-r²SCAN": 3.76, "HISS": 3.79, "r²SCAN": 2.82}, "barrier_on_the_curves_eV": {"DD-r²SCAN": "over 2.5"}, "Marcus's_barrier_eV": {"HSE06": 1.2, "DD-r²SCAN": 1.67, "HISS": 1.53, "r²SCAN": 0.74}, "emitted_light_eV": {"HSE06": 2.28, "DD-r²SCAN": 2.62, "HISS": 2.65, "r²SCAN": 1.82}, "its_width_at_0_K_eV": {"HSE06": 0.46, "DD-r²SCAN": 0.43, "HISS": 0.51, "r²SCAN": 0.42}, "absorbed_light_that_frees_the_carrier_eV": {"HSE06": 4.44, "DD-r²SCAN": 4.78, "HISS": 4.93, "r²SCAN": 3.92}, "doubts_on_the_cross_section": "In HSE06 the capture releases over three times its relaxation energy, where one vibration gives far too little, and other routes usually take over. An attractive centre often captures much faster through its hydrogen-like states.", "direct_multiphonon_cross_section_at_300_K_cm²": {"HSE06": "under 1e-24", "DD-r²SCAN": "under 1e-24", "HISS": "under 1e-24", "r²SCAN": 6.7e-23}, "in_HSE06": {"coupling_eV_per_u½Å": 0.022, "coupling_taken_at": "C_O–Cu_i(+2)", "Sommerfeld_factor_at_300_K": 31.0}}, "hole_capture": {"reaction": "C_O–Cu_i(+2) + h⁺ → C_O–Cu_i(+3)", "centre": "repulsive", "energy_released_eV": {"HSE06": 2.36, "DD-r²SCAN": 2.82, "HISS": 2.78, "r²SCAN": 1.77}, "Marcus's_barrier_eV": {"HSE06": 0.37, "DD-r²SCAN": 0.7, "HISS": 0.59, "r²SCAN": 0.12}, "emitted_light_eV": {"HSE06": 1.28, "DD-r²SCAN": 1.8, "HISS": 1.64, "r²SCAN": 0.67}, "its_width_at_0_K_eV": {"HSE06": 0.46, "DD-r²SCAN": 0.4, "HISS": 0.5, "r²SCAN": 0.44}, "absorbed_light_that_frees_the_carrier_eV": {"HSE06": 3.44, "DD-r²SCAN": 3.96, "HISS": 3.93, "r²SCAN": 2.77}, "doubts_on_the_cross_section": "A point charge overstates the repulsion of so heavy or weakly screened a carrier.", "direct_multiphonon_cross_section_at_300_K_cm²": {"HSE06": "under 1e-24", "DD-r²SCAN": "under 1e-24", "HISS": "under 1e-24", "r²SCAN": 1.8e-22}, "in_HSE06": {"coupling_eV_per_u½Å": 0.0028, "coupling_taken_at": "C_O–Cu_i(+3)", "Sommerfeld_factor_at_300_K": 6.9e-06}}, "agreement_between_methods": {"the_level_lies": {"in the gap's lower half": "HSE06, DD-r²SCAN, HISS and r²SCAN"}, "the_lower_barrier_on_the_curves_is": {"the hole's": "HSE06, DD-r²SCAN, HISS and r²SCAN"}, "the_electron's_capture_is": {"inverted": "HSE06, DD-r²SCAN, HISS and r²SCAN"}, "the_hole's_capture_is": {"inverted": "HSE06, DD-r²SCAN, HISS and r²SCAN"}, "range_of_λ_among_the_hybrids_as_percent_of_its_mean": 6}, "atoms_in_HSE06": {"orbital_that_takes_the_carrier": "By Löwdin's projections at x = 0.5 and one k-point, which can make like atoms differ, it has 47% on C1 (mostly p), 13% on Cu1 (mostly d), 7% on O2 (mostly p) and 7% on O1 (mostly p), and 1% on the half of the atoms that is furthest from the defect.", "bonds_and_near_distances_that_change_most_Å_from_+3_to_+2": ["O4–Cu1 2.161 → 2.540", "Hf2–Cu1 3.078 → 2.750", "O5–Cu1 2.422 → 2.178", "Hf5–C1 3.259 → 3.015", "O2–Cu1 1.863 → 2.043", "Hf4–C1 2.893 → 3.028"], "columns": "atom | place at x = 0, in Å from the defect's middle | move to x = 1, in Å | moments at x = 0 and 1, in μB | Bader charges likewise", "nearest_atoms": ["C1 | -0.32 0.70 0.63 | -0.05 0.13 0.18 | 0.00 0.49 | -0.20 -0.49", "Cu1 | 0.32 -0.70 -0.63 | 0.10 0.31 0.07 | 0.00 0.11 | 0.74 0.55", "O1 | -0.53 0.37 1.93 | -0.04 -0.11 0.17 | 0.00 0.09 | -1.28 -1.27", "O2 | 0.10 -1.77 0.89 | 0.05 -0.05 -0.01 | 0.00 0.04 | -1.27 -1.34", "O3 | 0.12 -0.05 -2.50 | -0.01 -0.02 -0.07 | 0.00 0.01 | -1.34 -1.35", "Hf1 | -1.93 -0.82 0.63 | 0.11 -0.01 0.00 | 0.00 0.04 | 2.59 2.58", "Hf2 | 1.54 1.98 0.25 | -0.07 0.02 0.04 | 0.00 0.04 | 2.69 2.66", "O5 | 2.47 0.34 -1.02 | -0.04 -0.01 0.02 | 0.00 0.01 | -1.40 -1.39", "Hf3 | 1.98 -1.16 -2.54 | -0.06 -0.03 0.01 | 0.00 0.00 | 2.73 2.73", "O6 | 2.13 0.43 1.59 | 0.00 0.00 0.01 | 0.00 0.02 | -1.39 -1.39", "O7 | 0.23 3.39 0.91 | 0.07 0.16 -0.04 | 0.00 0.02 | -1.34 -1.34", "Hf4 | -1.15 1.54 -2.02 | 0.00 -0.01 -0.02 | 0.00 0.01 | 2.76 2.74", "Hf5 | -2.02 1.56 3.27 | 0.03 -0.03 -0.03 | 0.00 0.02 | 2.78 2.79"]}, "curves_in_HSE06": {"columns": "x | Q in u½Å | the cell's energy in eV above its own minimum, of C_O–Cu_i(+3) | of C_O–Cu_i(+2). Brackets mark a point that the curve leaves out, as one charge's electrons are changing their state there or before it, and a dash one that wasn't obtained.", "points": ["-1.41 | -5.70 | 2.658 | 5.062", "-1.10 | -4.45 | 1.448 | 3.622", "-0.77 | -3.11 | 0.638 | 2.485", "-0.41 | -1.64 | 0.161 | 1.557", "0.00 | 0.00 | 0.000 | 0.801", "0.25 | 1.01 | 0.054 | 0.458", "0.50 | 2.03 | 0.210 | 0.207", "0.75 | 3.04 | 0.459 | 0.053", "1.00 | 4.05 | 0.799 | 0.000", "1.41 | 5.71 | 1.550 | 0.148", "1.82 | 7.37 | 2.546 | 0.617", "2.21 | 8.97 | 3.782 | 1.427", "2.60 | 10.53 | (5.330) | 2.631"]}, "host_crystal": {"primitive_cell_Å": ["5.1136 0.0000 -0.0068", "0.0000 5.1816 0.0000", "-0.8647 0.0000 5.2237"], "supercell_matrix": [[-1, 2, -1], [1, 2, 1], [2, -1, -1]], "nearest_image_Å": 12.4, "means_over_directions_in_r²SCAN": {"optical_permittivity": 4.55, "static_permittivity": 17.6, "mean_longitudinal_optical_phonon_meV": 83}, "masses_of_one_band_and_valley_in_HSE06": {"electron": {"density_of_states": 1.6, "harmonic_mean": 1.3}, "hole": {"density_of_states": 3.1, "harmonic_mean": 2.7}}}, "notes_on_the_results": {"notes_with_values_in_HSE06_unless_they_name_another_method": ["This C_O–Cu_i(+3) lies 0.07 eV above the lowest that was found at that charge, and so is metastable. The level between the two charges' lowest states is at 2.43 eV from the valence band's edge.", "C_O–Cu_i(+3) is never the lowest charge (a negative U), by at least 0.10 eV: +4 and +2 are equal at 2.53 eV from the valence band's edge.", "At its own structure C_O–Cu_i(+3) has a lower electronic state than the one whose values are given: by 0.03 eV in HISS (net spin 0 μB).", "At the other charge's structure C_O–Cu_i(+3) has a lower electronic state than the one whose values are given: by 0.12 eV in HSE06 (net spin 0 μB), 0.22 eV in HISS (net spin 2 μB) and 0.13 eV in r²SCAN (net spin 0 μB)."]}, "run_times": ["HSE06 relaxation and search for lower electronic states in our DFT code, 4 runs (145 atoms): 32 to 66 s each on one H100.", "HSE06 in our DFT code: both charges' relaxations, the points of both curves, and the searches for lower electronic states (145 atoms): 355 s on one H100.", "HSE06 relaxation of the perfect supercell, and band edges in the primitive cell, in our DFT code (144 atoms): 19 s on one H200.", "HSE06 electron–phonon couplings with the band edges in our DFT code (145 atoms): 170 s on one H100.", "DD-r²SCAN in our DFT code: both charges' relaxations, the points of both curves, and the searches for lower electronic states (145 atoms): 570 s on one H100.", "DD-r²SCAN relaxation of the perfect supercell, and band edges in the primitive cell, in our DFT code (144 atoms): 17 s on one H200.", "HISS in our DFT code: both charges' relaxations, the points of both curves, and the searches for lower electronic states (145 atoms): 601 s on one H100.", "HISS relaxation of the perfect supercell, and band edges in the primitive cell, in our DFT code (144 atoms): 49 s on one H200.", "r²SCAN in our DFT code: both charges' relaxations, the points of both curves, and the searches for lower electronic states (145 atoms): 1,847 s on 32 vCPUs (AMD EPYC 9755).", "r²SCAN relaxation of the perfect supercell, and band edges in the primitive cell, in our DFT code (144 atoms): 20 s on 32 vCPUs (AMD EPYC)."]}